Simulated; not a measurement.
{"formula": "Rb2MnVF6", "space_group": "Fm-3m", "property": "effective masses", "method": {"name": "r²SCAN+U without spin–orbit coupling or phonons, as the bare bands' conductivity masses, averaged over each edge's carriers at 300 K", "program": "The DFT code and BoltzTraP2 26.3.1"}, "notes": ["The distance to the next band is the least at one k-point, among the states within 0.1 eV of the edge.", "A density-of-states mass is that of one band with both spins which would hold as many carriers.", "The moments are held in their order, which a real crystal may have lost at 300 K. Another order, even of nearly the same energy, can halve or double a heavy mass.", "These masses can depend strongly on the U, and with the same U two codes differed by a quarter in one of our tests. Real carriers in such a crystal may hop as small polarons, which are left out.", "The remaining notes are on the crystal's structure and ground state.", "In our tests on five chlorides and bromides, the gap in r²SCAN with a U was up to 1.5 eV too narrow. We have tested no fluoride, whose gap may be several eV too narrow.", "r²SCAN+U can choose the wrong magnetic order, or give one to a crystal that really has none."], "caution": "Some of these results are doubtful; see the notes after them.", "values": {"electron_mass_mₑ": 0.5, "electron_density_of_states_mass_mₑ": 0.31, "effective_density_of_conduction_states_at_300_K_per_cm3": 4.4e+18, "conduction_bottom_at": "Γ", "distance_to_the_next_conduction_band_of_its_spin_eV": 2.1, "distance_to_the_conduction_bottom_of_the_other_spin_eV": 0.18, "hole_mass_mₑ": 20, "hole_density_of_states_mass_mₑ": 28, "effective_density_of_valence_states_at_300_K_per_cm3": 3.7e+21, "valence_top_at": "X", "distance_to_the_next_valence_band_of_its_spin_eV": 0.0, "distance_to_the_valence_top_of_the_other_spin_eV": 2.08}, "structure": {"cell": {"a": 8.425}, "sites": [["Rb", "8c", 0.25, 0.25, 0.25], ["Mn", "4a", 0, 0, 0], ["V", "4b", 0.5, 0.5, 0.5], ["F", "24e", 0.2513, 0, 0]], "relaxed_in": "r²SCAN+U (U = 1.7 eV on Mn and 1 eV on V)", "starting_structure": "a calculated one from the Alexandria database"}, "ground_state": {"method": "r²SCAN+U", "program": "dft", "energy_above_hull_meV_per_atom": 2, "magnetic_order": "ferrimagnetic"}, "notes_on_the_results": {"notes": ["Two bands of one spin meet at the valence top, to within 5 meV."], "on_the_method": {"known_error": "We have no test on magnets or on bands as narrow as its holes', whose masses depend strongly on the functional and the U, and whose real carriers often hop as small polarons."}}, "run_times": {"this_property": ["r²SCAN+U single point with band energies, 3 runs (10 atoms, 432 k-points, spin-polarised): from 8 s (bands at 20 k-points) to 30 s (bands at 31 k-points) on 4 vCPUs, summing to 55 s.", "r²SCAN+U single point with band energies, 3 runs (10 atoms, 432 k-points, spin-polarised): from 20 s (bands at 99 k-points) to 40 s (bands at 320 k-points) on 16 vCPUs (Intel Xeon), summing to 94 s.", "BoltzTraP2, band interpolation and Boltzmann transport (10 atoms, 5 bands, 110 irreducible k-points): 4 s on 4 vCPUs (AMD EPYC).", "Together these used 29 vCPU-minutes."]}}